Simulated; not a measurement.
{"formula": "Ag2HgI4", "space_group": "P-42m", "property": "dielectric response", "method": {"name": "r²SCAN perturbation theory for the field, and r²SCAN+rVV10 finite displacements for the vibrations, at 0 K", "program": "dft", "known_error": "In our tests against measurements, in r²SCAN, electronic permittivities over 5, in transition metals' compounds, were typically 16% too high (12 crystals), and static ones under 20 in those compounds were 13% off (10, mostly measured at room temperature)."}, "notes": ["In our tests on crystals that have gaps under 1.5 eV and no Pb or Bi, the electronic permittivity was up to 40% off.", "The indices and the reflectance, at normal incidence, hold well below the gap and above the vibrations, and the polarisability is by Clausius and Mossotti's relation. A single permittivity is a mean over directions, and the single index and the reflectance follow from the mean electronic permittivity. The principal indices are listed lowest first, and the birefringence is their spread.", "Tensors have x along a and y in the plane of a and b, and a Born tensor is that of the atom at its site's listed position, with a row for each direction of the field.", "The listed frequencies are harmonic, at Γ and transverse, with each degenerate set given once. Stability away from Γ wasn't calculated.", "The static permittivity is for a cell that keeps its shape, so it leaves out any part from a piezoelectric strain.", "The values leave out spin–orbit coupling.", "The remaining notes are on the crystal's structure and ground state.", "r²SCAN+rVV10 puts Cu's and Ag's filled d levels too high, so such a compound's gap is typically 1 to 2 eV too narrow, and can close.", "With spin–orbit coupling a gap in r²SCAN+rVV10 is usually too narrow, so it needn't be nearer the real one than the gap without."], "caution": "Some of these results are doubtful; see the notes after them.", "values": {"static_permittivity": 8.96, "electronic_permittivity": 5.2, "ionic_permittivity": 3.76, "refractive_index": 2.28, "principal_refractive_indices": [2.272, 2.272, 2.298], "birefringence": 0.026, "reflectance_below_the_gap": 0.152, "electronic_polarisability_Å3_per_formula_unit": 35.7, "static_permittivity_tensor": [[8.8, 0, 0], [0, 8.8, 0], [0, 0, 9.28]], "electronic_permittivity_tensor": [[5.16, 0, 0], [0, 5.16, 0], [0, 0, 5.28]], "born_charges_e": [{"site": "Ag", "mean": 1.2, "tensor": [[1.07, 0, 0], [0, 1.32, 0], [0, 0, 1.22]]}, {"site": "Hg", "mean": 2.58, "tensor": [[2.54, 0, 0], [0, 2.54, 0], [0, 0, 2.65]]}, {"site": "I", "mean": -1.25, "tensor": [[-1.23, -0.07, -0.46], [-0.07, -1.23, -0.46], [-0.55, -0.55, -1.27]]}], "infrared_active_frequencies_cm-1": [20, 31, 32, 101, 103, 105, 105, 125], "permittivity_that_each_adds": [0.8, 0.56, 0.4, 0.69, 0.27, 0.09, 0.88, 0.08], "other_optical_frequencies_cm-1": [24, 83, 113, 120, 125], "highest_polar_longitudinal_frequency_cm-1": 129}, "structure": {"cell": {"a": 6.369, "c": 6.322}, "sites": [["Ag", "2e", 0.5, 0, 0], ["Hg", "1b", 0.5, 0.5, 0.5], ["I", "4n", 0.2319, 0.2319, 0.2668]], "relaxed_in": "r²SCAN+rVV10", "starting_structure": "a calculated one from the Materials Project"}, "ground_state": {"method": "r²SCAN+rVV10", "program": "dft", "energy_above_hull_meV_per_atom": 9, "magnetic_order": "none"}, "notes_on_the_results": {"notes": ["The least direct gap is only 1.36 eV in r²SCAN+rVV10, whose gaps are usually too narrow, so the electronic permittivity and the figures that grow with it may be too large. In our tests r²SCAN's ε∞ was 7% above measurement in GaAs, but 29% in Cu₂O, whose band edge has d states.", "Of the 3.76 that the ions add to the mean permittivity, 0.88 comes from the vibration at 105 cm⁻¹ (kinetic energy 42% Ag, 35% I and 23% Hg), 0.80 from that at 20 cm⁻¹ (38% I, 34% Ag and 29% Hg) and 0.69 from that at 101 cm⁻¹ (52% Ag and 44% I). The polar vibrations' mean frequency, weighted by what each adds and taken over inverse squares, is 34 cm⁻¹.", "The lowest optical vibration's kinetic energy is 38% I, 34% Ag and 29% Hg, and the highest one's 67% I, 19% Hg and 14% Ag.", "The lowest vibration at Γ, at 20 cm⁻¹, is too near zero to tell whether the crystal would distort."]}, "run_times": {"this_property": ["r²SCAN+rVV10 finite-difference Γ-point phonons with their ground state (7 atoms, 5×5×5 k-mesh): 42 s on 16 vCPUs (AMD EPYC).", "r²SCAN+rVV10 finite-difference Γ-point phonons with their ground state (7 atoms, 360 k-points): 11 min on 4 vCPUs (Intel Xeon Platinum 8259CL).", "r²SCAN DFPT permittivity and Born charges with their ground state (7 atoms, 5×5×5 k-mesh, further k-points of its own for the field's response): 89 s on 4 vCPUs (Intel Xeon 6975P-C).", "Together these used 60 vCPU-minutes."]}}